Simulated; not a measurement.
{"molecule": "Ir(iPr-amd)", "what": "The cross section and rate for the ionisation of (N,N'-diisopropylacetamidinato)iridium by electrons, with its polarisability, in the gas", "formula": "C8H17IrN2", "ligands": {"iPr-amd": "N,N'-diisopropylacetamidinato"}, "about": "Each species is calculated as one molecule in vacuum, in its lowest form found. Molecules are chosen to fill series, and some have never been made.", "series": ["The ions of M(iPr-amd), in the gas", "The ions of IrX, in the gas", "The ions of Ir(iPr-amd)(CO)ₙ, in the gas"], "method": {"structure": "The lowest form found of the neutral, a singlet, from starts that the learned potential OrbMol-v2 proposed. It was relaxed in ωB97X-D3(BJ), in PySCF.", "cross_section": "The binary-encounter-Bethe (BEB) model of Kim and Rudd (Phys. Rev. A 50, 3954), a formula with no fitted constant, on the binding and kinetic energies of Hartree–Fock orbitals from PySCF 2.15.1. Those are in def2-TZVP. The level with the largest share (92%) of the orbital that ωB97X-D3(BJ)'s ion lacks is moved to ωB97M-V's vertical ionisation energy, as is any that lies above that, and the others keep Hartree–Fock's energies, which are often too deep. The rates depend strongly on those levels, so they're rougher than the peak. It's the total over all the ions that a collision gives, but leaves out excitation followed by autoionisation. Orbitals of like energies are listed together. Atoms beyond Ne have that basis uncontracted, and SBKJC core potentials, after Huo and Kim (Chem. Phys. Lett. 319, 576). Ionisation from those cores is left out.", "on_G₀W₀'s_levels": "The same sum, on ωB97X-D3(BJ)'s orbitals in that basis, with their binding energies from PySCF's G₀W₀ (density-fitted, by analytic continuation), and with no level moved. Each estimates a band of the photoelectron spectrum, without spin–orbit coupling, though beyond about 20 eV a real band often breaks up into satellites. Levels that DFT puts deeper than 40 eV only keep DFT's energies, and are marked so. A level's make-up is Löwdin's, in the free atoms' orbitals.", "dipole_and_polarisability": "ωB97M-V without its VV10 term, in PySCF, with all electrons in x2c-TZVPPall and diffuse functions. The polarisability is the electronic part alone, from the dipole in small static fields."}, "checks_against_measurements": ["On 1 measured peak cross section of a transition metal's compound, BEB on Hartree–Fock's levels is off by 0.30 Å² (2.0%), but that is too few to judge. BEB on G₀W₀'s levels is off by 9.7%.", "The rates, and the cross sections away from the peak, aren't checked.", "On 23 measured first photoelectron bands of transition metals' compounds (mostly closed shells), G₀W₀ is off by a mean of 0.25 eV (2.6%) and at most 0.7 eV, which passes the limit of 5% that was set beforehand. Their deeper levels aren't checked.", "On 16 measured polarisabilities (of hydrides, halides, three metallocenes and OsO4), ωB97M-V is off by a mean of 0.31 Å³ (3.6%), which passes the limit of 6% that was set beforehand, as do its trends. It had no case like this one, so this counts as unchecked."], "vertical_ionisation_energy_eV": {"ωB97M-V": 5.92, "PBE0-D3(BJ)": 5.87, "r²SCAN-D4": 5.84, "B2GP-PLYP-D3(BJ)": 6.0}, "Hartree–Fock_orbitals_[binding_eV,kinetic_eV,electrons]": [[6.9, 42.4, 2], [7.3, 56.9, 2, "moved to the ionisation energy"], [8.1, 56.7, 2], [9.5, 58.2, 2], [9.8, 48.8, 2], [11.8, 42.3, 2], [12.2, 39.0, 2], [12.5, 36.6, 2], [13.2, 36.1, 4], [13.5, 34.0, 2], [13.8, 31.9, 2], [14.1, 35.5, 2], [14.5, 28.5, 6], [15.4, 29.0, 4], [15.8, 28.5, 2], [16.3, 27.7, 4], [16.9, 28.9, 2], [17.9, 33.5, 2], [18.5, 31.7, 2], [19.5, 36.5, 2], [20.9, 38.8, 2], [22.8, 39.8, 2], [25.2, 35.0, 4], [27.1, 37.2, 2], [27.1, 42.7, 2], [28.9, 37.7, 2], [31.7, 47.0, 2], [34.7, 49.3, 2], [63.9, 59.9, 6], [111.2, 45.5, 2], [305.8, 435.9, 16], [422.7, 601.8, 4]], "BEB_cross_section_Å²": {"8 eV": 0.925, "10 eV": 2.33, "12 eV": 3.93, "15 eV": 7.02, "20 eV": 13.8, "30 eV": 23.5, "50 eV": 31.5, "70 eV": 33.2, "100 eV": 32.2, "200 eV": 25.6, "500 eV": 15.0, "1000 eV": 9.1}, "its_peak": {"eV": 73, "Å²": 33.2}, "BEB_rate_coefficient_for_Maxwellian_electrons_m³_per_s": {"kT = 2 eV": {"value": 2.8e-15, "with_the_methods'_highest_and_lowest_ionisation_energies": [2.7e-15, 2.9e-15]}, "kT = 3 eV": {"value": 1.3e-14, "with_the_methods'_highest_and_lowest_ionisation_energies": [1.3e-14, 1.3e-14]}, "kT = 5 eV": {"value": 6e-14, "with_the_methods'_highest_and_lowest_ionisation_energies": [5.9e-14, 6e-14]}, "kT = 10 eV": {"value": 2.5e-13, "with_the_methods'_highest_and_lowest_ionisation_energies": [2.5e-13, 2.6e-13]}}, "on_G₀W₀'s_levels": {"G₀W₀_levels_[binding_eV,kinetic_eV,electrons,make-up]": [[5.9, 58.1, 2, "69% Ir 5d, 25% N 2p"], [6.0, 42.0, 2, "68% Ir 5d, 30% Ir 6s"], [6.5, 55.7, 2, "88% Ir 5d"], [7.5, 56.7, 2, "93% Ir 5d"], [8.5, 48.7, 2, "55% N 2p, 30% Ir 5d"], [11.0, 42.3, 2, "34% N 2p, 32% C 2p"], [11.5, 37.3, 4, "52% C 2p, 25% H 1s"], [12.4, 39.2, 2, "53% C 2p, 22% H 1s"], [12.5, 34.9, 4, "57% C 2p, 28% H 1s"], [12.8, 32.8, 2, "46% C 2p, 29% H 1s"], [13.1, 37.3, 2, "37% C 2p, 26% H 1s"], [13.6, 29.4, 6, "57% C 2p, 35% H 1s"], [14.3, 29.6, 4, "64% C 2p, 27% H 1s"], [14.7, 29.8, 2, "57% C 2p, 28% H 1s"], [15.2, 29.0, 6, "63% C 2p, 22% H 1s"], [16.3, 34.4, 2, "57% C 2p"], [16.8, 32.4, 2, "52% C 2p, 26% N 2p"], [17.6, 36.0, 2, "43% C 2p"], [18.8, 39.9, 2, "30% C 2p, 28% H 1s"], [20.3, 40.9, 2, "29% C 2s, 24% N 2p"], [22.3, 35.9, 4, "48% C 2s, 33% H 1s"], [23.5, 44.0, 2, "38% C 2s, 22% C 2p"], [23.7, 37.9, 2, "44% C 2s, 26% H 1s"], [25.0, 38.9, 2, "58% C 2s"], [26.9, 47.7, 2, "35% N 2s, 29% C 2s"], [29.3, 50.2, 2, "41% N 2s, 32% C 2s"], [56.8, 60.5, 4, "100% Ir 5p", "DFT's"], [57.7, 60.2, 2, "98% Ir 5p", "DFT's"], [100.2, 46.7, 2, "99% Ir 5s", "DFT's"], [279.9, 435.5, 16, "99% C 1s", "DFT's"], [392.1, 601.3, 4, "100% N 1s", "DFT's"]], "BEB_cross_section_Å²": {"8 eV": 1.81, "10 eV": 4.05, "12 eV": 6.19, "15 eV": 10.5, "20 eV": 18.6, "30 eV": 29.5, "50 eV": 37.8, "70 eV": 39.1, "100 eV": 37.5, "200 eV": 29.3, "500 eV": 17.0, "1000 eV": 10.3}, "its_peak": {"eV": 68, "Å²": 39.1}, "BEB_rate_coefficient_for_Maxwellian_electrons_m³_per_s": {"kT = 2 eV": 4.7e-15, "kT = 3 eV": 2e-14, "kT = 5 eV": 8.4e-14, "kT = 10 eV": 3.3e-13}, "agreement": "Its first level, at 5.91 eV, is 2% below ωB97M-V's vertical ionisation energy without its spin–orbit shift. Its peak is 18% above that on Hartree–Fock's levels, and its rate at kT = 3 eV is 55% above theirs."}, "in_ωB97M-V": {"dipole_moment_D": 2.46, "mean_polarisability_Å³": 24.4}, "atoms_in_ωB97X-D3(BJ)_Å": "Ir 0.000 0.000 0.000; C 2.321 1.572 2.398; C 2.744 0.397 1.511; C 2.643 -0.935 2.250; N 1.931 0.336 0.312; C 2.090 1.040 -0.802; C 3.290 1.847 -1.193; N 0.957 0.911 -1.481; C 0.510 1.708 -2.606; C -0.462 0.883 -3.445; C -0.123 3.018 -2.128; H 2.446 2.530 1.869; H 1.255 1.473 2.660; H 2.915 1.605 3.325; H 3.795 0.545 1.201; H 2.948 -1.766 1.598; H 1.600 -1.113 2.560; H 3.276 -0.935 3.152; H 3.213 2.867 -0.784; H 3.371 1.920 -2.285; H 4.209 1.390 -0.801; H 1.393 1.944 -3.228; H -0.798 1.446 -4.330; H -1.349 0.624 -2.845; H 0.008 -0.056 -3.775; H -0.495 3.614 -2.978; H 0.605 3.626 -1.569; H -0.964 2.798 -1.452", "run_times": ["ωB97X-D3(BJ) relaxations of a neutral species, with its vibrations, and its single points in four functionals and with spin–orbit coupling, and its ions at that structure, its Hartree–Fock orbitals and its dipole in small fields, in PySCF (28 atoms): 2,859 s on 16 vCPUs (AMD EPYC).", "ωB97X-D3(BJ) single points of a neutral and its cation, with the neutral's Hartree–Fock orbitals and G0W0 levels, in PySCF (28 atoms): 251 s on 16 vCPUs (AMD EPYC)."]}